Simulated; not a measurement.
{"formula": "Cd2BeO3", "space_group": "Cmc2_1", "property": "point defect", "of": {"defect": "O vacancy", "site": ["O", "4a", 0, 0.4127, 0.1562]}, "method": {"name": "r²SCAN supercell at one k-point, searched from several starting structures in PBEsol, relaxed in VASP, given its energies by single points in our DFT code, corrected for its size, and set against HSE06's band edges", "program": "VASP 6.6.1 for the supercells' structures, with our DFT code for their energies, our DFT code for the band edges and the permittivity, and pydefect 0.10.1 for the correction", "known_error": "Seven anion vacancies' levels were 0.6 eV from measured ones on average; formation energies were 0.5 eV off for Schottky and Frenkel pairs, nearly all in halides, and a like calculation of neutral oxygen vacancies was 0.8 eV off. All those tests but the oxygen vacancies' had VASP's energies for the supercells, and not our DFT code's. The cells weren't relaxed again in our DFT code, which would usually change the energies only slightly. A capture's relaxation and emission peak are more sensitive to that."}, "notes": ["The remaining notes are on the crystal's structure and ground state.", "The gap of an oxide of Zn, Cd, In or tetravalent Sn in r²SCAN is often half the real one."], "caution": "Some of these results are doubtful; see the notes after them.", "values": {"host_band_gap_eV": 2.15, "stable_charges": [2, 1, 0], "further_charges_may_be_stable": true, "transition_levels": [{"charges": "+2/+1", "above_valence_band_eV": 1.84, "below_conduction_band_eV": 0.3}, {"charges": "+1/0", "above_valence_band_eV": 1.97, "below_conduction_band_eV": 0.18}], "formation_energy_with_fermi_level_at_valence_band_top_eV": {"+2": -2.71, "+1": -0.86, "0": 1.1}, "formation_energy_with_fermi_level_in_mid_gap_eV": -0.56, "growth_for_these_energies": {"favours_the_defect": "most", "chemical_potentials_from_elements_at_0_K_eV": {"O": -2.51}, "in_equilibrium_with": ["the phases into which the crystal would decompose, in its place", "elemental Cd", "solid CdO from the Materials Project"]}, "opposite_growth": {"chemical_potentials_from_elements_at_0_K_eV": {"O": -1.1}, "in_equilibrium_with": ["the phases into which the crystal would decompose, in its place", "O₂ gas at 1000 K and 1 bar"], "adds_to_formation_energy_eV": 1.41}, "unpaired_electrons": {"+2": 0, "+1": 1, "0": 0}}, "structure": {"cell": {"a": 10.066, "b": 5.78, "c": 4.972}, "sites": [["Cd", "8b", 0.1554, 0.186, 0], ["Be", "4a", 0, 0.3484, 0.4795], ["O", "4a", 0, 0.4127, 0.1562], ["O", "8b", 0.1367, 0.1936, 0.5453]], "relaxed_in": "r²SCAN", "starting_structure": "a calculated one from the Alexandria database"}, "ground_state": {"method": "r²SCAN", "program": "our DFT code", "energy_above_hull_meV_per_atom": 82, "magnetic_order": "none"}, "notes_on_the_results": {"notes": ["Charges from +2 to 0 were calculated, in a supercell of 72 atoms whose images lie 9.9 Å apart. There, at one mean-value k-point, away from Γ, VASP relaxed eight defect structures with PBEsol, and then, with r²SCAN, the best at each charge that the defect held. A relaxation stops, often at its first step in the second functional, once it is predicted to gain under 4 meV more in the first or 8 meV in the second, and that gain is counted. One that runs out of steps may have up to 50 meV left. The size correction (after Kumagai and Oba) uses a static permittivity of 9.6 to 14.1 by axis. Of two sites it is on the one that is lowest at a charge of +2, by 0.00 eV in PBEsol. Its other charges were started only there, and on another site its levels may differ.", "Aligned by the mean electrostatic potential, HSE06's valence-band top lies 0.73 eV below r²SCAN's, and its conduction-band bottom 0.23 eV above r²SCAN's, whose gap is 1.19 eV with the supercell's settings. Unless it is said below, a deep level stays put while those edges move, so its depth changes by that edge's shift.", "The formation energies and levels are from single points in our DFT code with r²SCAN, at the same k-point, on the structures that VASP relaxed: the perfect cell's and the defect's at charges of +2, +1 and 0. The elements' energies are our DFT code's too, as the chemical potentials are. The structures, the spins, the orbitals that decide which states count and the relaxation that follows a capture are VASP's. So are r²SCAN's own gap and band edges above.", "At a charge of +2, its 2 nearest Be (at first 1.64 Å away) move about 0.35 Å outwards. At a charge of +1, with one unpaired electron, its 2 nearest Be (at first 1.64 Å away) move about 0.35 Å outwards. At a charge of 0, its 2 nearest Be (at first 1.64 Å away) move about 0.35 Å outwards.", "These energies put the crystal 82 meV per atom above its competing phases of other formulas, so it is taken as level with them, which narrows the chemical potentials' range or fixes them.", "No figures are given for its capture of a hole at a charge of +1, since the runs don't settle how much energy the atoms then give to phonons.", "No run was made at a negative charge, since the search stops where PBEsol shows no level of the defect's own for more electrons, so such a state isn't ruled out.", "O₂ is taken as no richer than at 1000 K and 1 bar, and all else is at 0 K. With the Fermi level less than 1.35 eV above the valence-band top its energy is below zero, so it would form until it had pushed the Fermi level back. No growth is in equilibrium with so unstable a crystal. Its own atoms' chemical potentials are on average 0.08 eV higher than those that are used, and one element's may be many times that, which would shift the formation energies, but not the levels.", "The charge +1 is stable by only 0.06 eV, which is within this method's error, so it may not be stable at all."]}, "run_times": {"this_property": ["Our DFT code, r²SCAN single point (12 atoms, 72 k-points): 12 s on 4 vCPUs (Intel Xeon Platinum 8259CL).", "Our DFT code, HSE06 single point with band energies (12 atoms, 150 k-points, bands at 3 k-points): 47 s on 16 vCPUs (AMD EPYC).", "Our DFT code, r²SCAN single point with band energies (12 atoms, 150 k-points, bands at 4 k-points): 7 s on 4 vCPUs (AMD EPYC 9R45).", "Our DFT code, r²SCAN DFPT Γ-point phonons, permittivity and Born charges with their ground state (12 atoms, 160 k-points, further k-points of its own for the field's response): 1.7 min on 16 vCPUs (AMD EPYC).", "pydefect, finite-size charge corrections, 9 runs: 2 to 4 s each on 4 vCPUs (AMD EPYC), summing to 22 s.", "Our DFT code, r²SCAN single point, 4 runs (1 k-point): from 21 s (72 atoms) to 65 s (71 atoms, spin-polarised, charged cell) on 4 vCPUs (Intel Xeon), summing to 2.4 min.", "Its runs, timed or not, include those on the perfect crystal, and any on an element, but not those behind its hull of competing phases."]}}